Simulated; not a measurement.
{"formula": "Ag2ZnMnO4", "space_group": "P2/m", "property": "quasiparticle band gap", "method": {"name": "G₀W₀ from r²SCAN, without phonons or spin–orbit coupling, but for the values that name the coupling", "program": "VASP 6.6.1", "known_error": "In our tests on 16 magnetic insulators of 3d metals, G₀W₀ from r²SCAN missed the measured gap, mostly an optical one, by 0.35 eV on average and by 1.1 at worst, and was usually too narrow."}, "notes": ["The d orbitals of Mn are filled as in the ground state, but neither r²SCAN nor G₀W₀ has a U.", "Whether the gap is direct is judged in the zone of the magnetic cell, which is twice as large as the crystal's primitive cell and folds its bands.", "VASP gives the quasiparticle levels, in the ground state's magnetic order, and our own scripts extrapolate them in k-points and basis and interpolate them between k-points.", "The remaining notes are on the crystal's structure and ground state.", "r²SCAN+U can choose the wrong magnetic order, or give one to a crystal that really has none."], "structure": {"cell": {"a": 5.283, "b": 2.961, "c": 6.43, "beta": 106.79}, "sites": [["Ag", "1a", 0, 0, 0], ["Ag", "1e", 0.5, 0.5, 0], ["Zn", "1f", 0, 0.5, 0.5], ["Mn", "1g", 0.5, 0, 0.5], ["O", "2m", 0.136, 0, 0.3385], ["O", "2n", 0.4173, 0.5, 0.6634]], "relaxed_in": "r²SCAN+U (U = 1.7 eV on Mn)", "starting_structure": "a calculated one, made by putting other elements into a structure from the Materials Project or the Crystallography Open Database and relaxing it with the learned potential PET-OMat"}, "values": {"band_gap_eV": 1.6, "gap_type": "indirect", "least_direct_gap_eV": 1.98, "numerical_error_eV": 0.17, "band_gap_with_spin_orbit_eV": 1.59, "band_gap_in_r²SCAN_eV": 0.84, "quasiparticle_weight_at_valence_top": 0.72, "quasiparticle_weight_at_conduction_bottom": 0.72}, "ground_state": {"method": "r²SCAN+U", "program": "our DFT code", "energy_above_hull_meV_per_atom": 0, "band_gap_eV": 0.75, "magnetic_order": "antiferromagnetic"}, "notes_on_the_results": {"notes": ["In r²SCAN+U the conduction-band bottom lies elsewhere.", "By their charge within the atoms' spheres, the states at the top are 34% Ag d, 30% O p and 14% Mn d, and those at the bottom 44% Mn d and 11% Ag d. In these runs r²SCAN's own gap is 0.84 eV. The electrons' permittivity ε∞, in the RPA on r²SCAN's orbitals, is 7.9 on the finest mesh, and 7.2 on the one before. The quasiparticles' weights Z are 0.72 at the top and 0.72 at the bottom.", "Convergence: meshes of 4 and 16 k-points, with the screening and the empty bands cut off at 100 eV, put the two edge states 1.69 eV apart. Extrapolating the mesh changes that by −0.01 eV, and extrapolating the basis by −0.08 eV. These steps are numerical, and only their sum is G₀W₀'s gap. The basis's effect was found on a coarse mesh, in the chemical cell with parallel spins, with cutoffs of up to 400 eV, and carried to these states by a fit on their orbitals. The gap's numerical error is about ±0.17 eV, mostly from the basis.", "With spin–orbit coupling and the spins along c, the gap is 1.59 eV. The shifts are those of like states in PBEsol+U, at the edges' k-points and others near them in energy. They are found in a fixed potential, so any reordering of the d orbitals is left out. Self-consistent r²SCAN+U was tried first, but didn't finish, or didn't reach this state or find its like levels."]}, "run_times": {"this_property": ["Our DFT code, r²SCAN+U single point with band energies (16 atoms, 192 k-points, bands at 3 k-points, spin-polarised): 17 s on 16 vCPUs (AMD EPYC)."]}}